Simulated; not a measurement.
{"formula": "La2CoRh4P3", "space_group": "P-4m2", "property": "orbital make-up of the electronic states", "method": {"name": "r²SCAN, with Löwdin's projections of the states", "program": "our DFT code", "known_error": "In our tests on 61 crystals, our DFT code and VASP agreed within 0.05 eV on a centre and 1 point on a share nine times in ten, but another choice of orbitals often changes a share by 10 to 60% of itself, and typically moves a centre by 0.1 eV, or by 0.3 for an early metal's d and 0.7 for a metal's p."}, "notes": ["Our DFT code projects the states on free atoms' orbitals, made orthogonal by Löwdin's method, and our own script averages over energy, so counts and shares are approximate.", "A shell's centre is the mean energy of the middle 80% of its filled states, over all its element's atoms, and its marks are the means around their 10% and 90% points. Its count includes its share of the bonds, so a formally empty shell has one too.", "Energies are from the Fermi level, and states are counted down to −12 eV, or −17 for La 5d and P 3p. A shell may have gaps between its marks, so its centre is a mean and needn't be a level. Weight in a distant band can pull a mark far out, and the centre too.", "Densities of states are of both spins, and are converged to about 5%, except beside narrow peaks and in dips. Those at the Fermi level are averaged over about 0.1 eV, so beside a steep edge they take in its tail.", "The rest of the states lies in shells that aren't named, such as most elements' outer s, or in no orbital, as between the atoms. Most metals' empty p shells aren't projected on, so their neighbours' counts and shares take in part of that weight.", "The d shell of La is wide enough to take in part of the neighbours' states, so its weight in the filled states and at the Fermi level can be too high.", "The f shell of La is empty in the free atom, so its count is mixed in from other states, and its weight in the filled states and at the Fermi level depends much on the projection.", "The remaining notes are on the crystal's structure and ground state.", "r²SCAN puts the magnetic metals Cr, Fe and Co too low in energy beside many of their compounds, so one that has been made can seem unstable, most of all where that element is among its competing phases.", "r²SCAN can give a metal moments that are too large, or that the real one lacks, and can choose the wrong order."], "caution": "The crystal's structure or ground state is in some doubt; see the notes after the results.", "values": {"filled_shells": {"La 5d": {"electrons_per_atom": 2.3, "centre_eV": -3.06, "lower_mark_eV": null, "upper_mark_eV": -0.6}, "La 4f": {"electrons_per_atom": 0.2, "centre_eV": -2.26, "lower_mark_eV": -5.5, "upper_mark_eV": -0.4}, "Co 3d": {"electrons_per_atom": 7.6, "centre_eV": -3.22, "lower_mark_eV": -5.0, "upper_mark_eV": -1.1}, "Rh 4d": {"electrons_per_atom": 8.3, "centre_eV": -3.29, "lower_mark_eV": -5.6, "upper_mark_eV": -1.3}, "P 3p": {"electrons_per_atom": 3.5, "centre_eV": -4.61, "lower_mark_eV": -6.3, "upper_mark_eV": -1.2}}, "states_at_the_fermi_level_per_eV_per_atom": 0.57, "mean_states_per_eV_per_atom_in_ranges_from_the_fermi_level": {"−1.5 to 0 eV": 0.59, "−0.3 to 0 eV": 0.36, "0 to 0.3 eV": 0.8, "0 to 1.5 eV": 0.61}, "shares_at_the_fermi_level_percent": {"Rh 4d": 48, "La 5d": 16, "P 3p": 15, "Co 3d": 12, "La 4f": 3, "the rest": 7}, "states_at_the_fermi_level_per_eV_per_atom_of_its_element": {"La 5d": 0.47, "La 4f": 0.077, "Co 3d": 0.71, "Rh 4d": 0.68, "P 3p": 0.28}}, "structure": {"cell": {"a": 4.136, "c": 9.896}, "sites": [["La", "2g", 0, 0.5, 0.2455], ["Co", "1a", 0, 0, 0], ["Rh", "1c", 0.5, 0.5, 0.5], ["Rh", "1d", 0, 0, 0.5], ["Rh", "2g", 0, 0.5, 0.8755], ["P", "1b", 0.5, 0.5, 0], ["P", "2g", 0, 0.5, 0.6348]], "relaxed_in": "r²SCAN", "starting_structure": "a calculated one from the Alexandria database"}, "ground_state": {"method": "r²SCAN", "program": "our DFT code", "energy_above_hull_meV_per_atom": 73, "magnetic_order": "ferromagnetic", "kind_of_order_is_decided_in_this_method": false}, "notes_on_the_results": {"notes": ["Part of La 5d lies far down, among the s bands, which pull its lower mark down to −8.5 eV, so that isn't given as a value.", "Within 1.5 eV of the Fermi level the density of states, per eV and atom and averaged over about 0.1 eV, is highest (1.01) at the lower end of that range. Within 1.5 eV of the Fermi level it is lowest (0.27) at −0.30 eV.", "The remaining notes are on the crystal's structure and ground state.", "The magnetic order is undecided, since the lowest states are too close to rank with confidence."]}, "run_times": {"this_property": ["Our DFT code, r²SCAN single point with density of states (10 atoms, 324 k-points, 1,792-point k-mesh for the density of states, spin-polarised): 38 s on 16 vCPUs (AMD EPYC)."]}}